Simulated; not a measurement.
{"formula": "C15H16O3S", "space_group": "Pc", "property": "refractive index and optical absorption", "method": {"name": "r²SCAN+rVV10 by independent particles, moved to HSE06's gap, without excitons, local fields, phonons or spin–orbit coupling", "program": "dft", "known_error": "In our tests on three crystals of molecules or rare-gas atoms the refractive index was 6 to 9% too high, partly because their relaxed cells are denser than the measured ones."}, "notes": ["Local fields, which are strong in a molecule or a molecular ion, would lower the index most along its bonds, and can halve the birefringence, though they hardly changed a carbonate's.", "The onsets rest on HSE06's gap, which is too narrow in such crystals, and leave out excitons, which lower a real edge and so take back much of that error, or reverse it. In our two tests, that gap lay 0.3 and 0.4 eV above the measured edge of absorption.", "Coordinates of k are in the reciprocal axes of the conventional cell.", "The remaining notes are on the crystal's structure and ground state.", "In a crystal of molecules, the gap in r²SCAN+rVV10 was typically 35 to 45% narrower than by G₀W₀ in our tests."], "structure": {"cell": {"a": 15.254, "b": 5.391, "c": 7.923, "beta": 106.04}, "sites": [["C", "2a", 0, 0.0138, 0], ["C", "2a", 0.0908, 0.4873, 0.729], ["C", "2a", 0.228, 0.2787, 0.301], ["C", "2a", 0.2698, 0.4471, 0.2144], ["C", "2a", 0.2758, 0.071, 0.3836], ["C", "2a", 0.3598, 0.4079, 0.2132], ["C", "2a", 0.3648, 0.0332, 0.3792], ["C", "2a", 0.4083, 0.2014, 0.2949], ["C", "2a", 0.5062, 0.1659, 0.3023], ["C", "2a", 0.6851, 0.2759, 0.4687], ["C", "2a", 0.7236, 0.4543, 0.3841], ["C", "2a", 0.7342, 0.0668, 0.5416], ["C", "2a", 0.8109, 0.4207, 0.3688], ["C", "2a", 0.8226, 0.0333, 0.5287], ["C", "2a", 0.8609, 0.2107, 0.4419], ["H", "2a", 0.0071, 0.0234, 0.1408], ["H", "2a", 0.0227, 0.4945, 0.2466], ["H", "2a", 0.0666, 0.0137, 0.478], ["H", "2a", 0.0863, 0.4834, 0.5889], ["H", "2a", 0.1225, 0.3146, 0.789], ["H", "2a", 0.2343, 0.39, 0.6505], ["H", "2a", 0.2433, 0.0577, 0.9527], ["H", "2a", 0.3924, 0.4586, 0.6474], ["H", "2a", 0.4015, 0.13, 0.941], ["H", "2a", 0.525, 0.2467, 0.1905], ["H", "2a", 0.5276, 0.0281, 0.8214], ["H", "2a", 0.6849, 0.3803, 0.8337], ["H", "2a", 0.704, 0.0714, 0.1083], ["H", "2a", 0.8412, 0.4442, 0.8002], ["H", "2a", 0.8602, 0.1302, 0.0858], ["H", "2a", 0.9694, 0.1865, 0.9381], ["O", "2a", 0.1407, 0.303, 0.3129], ["O", "2a", 0.5554, 0.3984, 0.9614], ["O", "2a", 0.9465, 0.1947, 0.4223], ["S", "2a", 0.5745, 0.3306, 0.4972]], "relaxed_in": "r²SCAN+rVV10", "starting_structure": "a measured one from the Crystallography Open Database"}, "values": {"refractive_index_at_long_wavelengths": 1.79, "electronic_permittivity": 3.22, "refractive_index_at_589_nm": 1.84, "refractive_index_at_589_nm_by_polarisation": {"perpendicular to the ab plane": 1.66, "along b": 1.82, "along a": 2.03}, "birefringence_at_long_wavelengths": 0.318, "birefringence_at_589_nm": 0.366, "abbe_number": 22, "onset_of_direct_absorption_at_1_per_μm_eV": 4.27, "onset_above_band_gap_eV": 0.07, "onset_of_direct_absorption_at_10_per_μm_eV": 4.37, "direct_absorption_at_589_nm_per_μm": 0, "efficiency_of_an_ideal_solar_cell_0.5_μm_thick_by_direct_absorption_percent": 0.0}, "ground_state": {"method": "r²SCAN+rVV10", "program": "dft", "energy_above_hull_meV_per_atom": 208, "magnetic_order": "none"}, "notes_on_the_results": {"notes": ["Every transition is moved up by 0.87 eV, which makes the least direct gap 4.20 eV, as in HSE06. That is also its band gap.", "The transition across r²SCAN+rVV10's least direct gap, at the zone-boundary point k = (0.5, 0, 0), is weak: its Kane energy 2|p|²/m is 0.07 eV, as a mean over polarisations. The first transition at that point whose mean Kane energy is 1 eV or more lies 0.63 eV higher.", "Some polarisation reaches 1 per μm at 4.23 eV, and at 4.37 eV all of them do, a spread of 0.14 eV. The first polarisation lies nearly perpendicular to the bc plane and the last nearly perpendicular to the ab plane, 72° apart.", "Up to 11 eV, the mean ε₂, smoothed by 0.1 eV, has peaks of 2.1 at 4.9 eV, 3.1 at 5.5 eV, 6.2 at 6.1 eV and 1.0 at 7.8 eV.", "The remaining notes are on the crystal's structure and ground state.", "Its volume ends 5% smaller than in the measured structure from which it began. The calculation leaves out thermal and zero-point expansion."]}, "run_times": {"this_property": ["HSE06 single point with band energies (70 atoms, 8 k-points, bands at 6 k-points): 75 s on 16 vCPUs (Intel Xeon).", "r²SCAN+rVV10 single point with independent-particle optics (70 atoms, 36 k-points, 18-point k-mesh for the optics, 259 bands, k·p interpolation between the k-points): 60 s on 16 vCPUs (Intel Xeon).", "r²SCAN+rVV10 single point with independent-particle optics (70 atoms, 36 k-points, 1 k-point for the optics, 95 empty bands): 53 s on 16 vCPUs (Intel Xeon).", "Together these used 50 vCPU-minutes."]}}